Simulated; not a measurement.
{"material": "amorphous Zr₀.₇Ta₀.₃O₂.₁₅ on GaN", "family": "amorphous insulators on GaN and silicon carbide", "design": {"channel": "GaN", "host": "Zr", "guest": "Ta", "share": 0.3, "nitrogen": 0}, "what": "one cell of amorphous Zr₀.₇Ta₀.₃O₂.₁₅", "formula": "Ta10Zr23O71", "method": "Quenched from the melt with the learned potential PET-MAD, which also gave the vibrations, and relaxed with its cell in r²SCAN (our DFT code). The gap with vibrations is from one snapshot, so its difference from the gap at rest is noisy. A gap is at Γ. It passes over one filled level for every 20 anions, and up to as many empty ones that are spread over fewer than ten atoms. The optical permittivity is from r²SCAN in VASP.", "check_against_measurements": {"summary": "Barriers for holes were compared with 18 photoemission values from three groups, mostly of simple oxides on GaN. A change of insulator within one group's values was 0.63 eV off, against 1.03 eV for predicting no change, but among the metal oxides alone it was hardly better than predicting no change. Barriers for electrons failed the same check (1.6 eV off, no better than no change), and oxynitrides, the interface's own dipole and the other properties are unchecked.", "properties": {"barrier for holes": {"bar": "missed, with an error in a change of 0.63 eV, where 0.5 was allowed and predicting no change gives 1.03", "least_change_taken_as_resolved": "0.65 eV"}}, "failed": {"barrier for electrons": "an error in a change of 1.63 eV, against a bar of 0.50 and 1.60 for predicting no change"}}, "known_limit": "Against 12 measured cases on GaN and SiC, ten of this method's conduction edges were within about 0.8 eV, as often high as low. MgO's was about 3 eV too low, and that of an oxide of Al and Ti 1.5 eV too high. So a change in the barrier for electrons between insulators was no better than predicting none.", "caveats": ["By our own rule, a cell is partly crystallised if its cations' strongest Bragg peak is over half a perfect crystal's. Glassy ones have 0.15 to 0.4 of it, and some lie between.", "The hybrid's gaps of these glasses can miss those of real films by about 2 eV either way. Silica's is 9.9 eV against a measured 8.9 (Afanas'ev and Stesmans, 2000), and MgO's barriers on GaN are 2.3 eV for holes and 0.1 for electrons, against a measured 1.2 and 2.8 (Supardan and colleagues, 2019)."], "quench_ps": 13.8, "partly_crystallised": false, "density_g_cm3": 5.603, "optical_permittivity_zz": 4.064, "gap_ev": {"r2scan": 4.185, "hse06": 5.271, "dielectric_dependent_pbe0": 6.001, "dielectric_dependent_pbe0_with_vibrations": 5.744}, "cations": {"Ta": {"anions_around": 5.4, "median_bond_angstrom": 1.92}, "Zr": {"anions_around": 6.391, "median_bond_angstrom": 2.13}}, "largest_force_left_ev_angstrom": 0.037, "structure_from_learned_potential": {"lattice_angstrom": [[11.469, 0.0, 0.0], [0.0, 11.469, 0.0], [0.0, 0.0, 11.469]], "sites_fractional": [["O", 0.3765, 0.2863, 0.5753], ["Ta", 0.6416, 0.4152, 0.2732], ["Zr", 0.6396, 0.5617, 0.5537], ["O", 0.968, 0.4635, 0.7431], ["Ta", 0.373, 0.6968, 0.4167], ["O", 0.7316, 0.2937, 0.3666], ["O", 0.4356, 0.9938, 0.8433], ["Ta", 0.2901, 0.9324, 0.8001], ["O", 0.35, 0.5938, 0.7125], ["O", 0.1485, 0.0363, 0.4725], ["Zr", 0.1179, 0.8813, 0.5698], ["O", 0.25, 0.2795, 0.3058], ["O", 0.8716, 0.1433, 0.2012], ["O", 0.7492, 0.7001, 0.5613], ["O", 0.1168, 0.5617, 0.2741], ["Zr", 0.1961, 0.6563, 0.7733], ["O", 0.4913, 0.2834, 0.7924], ["O", 0.9299, 0.2389, 0.9989], ["Zr", 0.1113, 0.1475, 0.9309], ["O", 0.4522, 0.1493, 0.0535], ["O", 0.9457, 0.4732, 0.9935], ["Zr", 0.977, 0.2884, 0.1777], ["O", 0.4227, 0.4807, 0.9003], ["O", 0.906, 0.8264, 0.3376], ["O", 0.1304, 0.2283, 0.5934], ["O", 0.5658, 0.5458, 0.7209], ["O", 0.7042, 0.5173, 0.385], ["O", 0.1398, 0.6088, 0.9249], ["O", 0.9307, 0.582, 0.4492], ["O", 0.6951, 0.1379, 0.9758], ["Zr", 0.7378, 0.2941, 0.6445], ["Zr", 0.5172, 0.2435, 0.466], ["Zr", 0.4727, 0.6545, 0.8295], ["O", 0.6607, 0.3074, 0.14], ["O", 0.4833, 0.6672, 0.01], ["O", 0.5713, 0.5212, 0.1551], ["O", 0.7257, 0.7369, 0.0376], ["Zr", 0.9047, 0.6233, 0.634], ["O", 0.8789, 0.4181, 0.2414], ["Zr", 0.4283, 0.4141, 0.699], ["O", 0.8944, 0.276, 0.56], ["O", 0.4081, 0.8544, 0.4179], ["O", 0.5024, 0.383, 0.3445], ["O", 0.7108, 0.7289, 0.2604], ["O", 0.7675, 0.3591, 0.8172], ["Zr", 0.5673, 0.7274, 0.162], ["Ta", 0.0953, 0.3784, 0.6609], ["O", 0.965, 0.0433, 0.896], ["O", 0.9952, 0.2603, 0.356], ["Zr", 0.0829, 0.5554, 0.0816], ["Ta", 0.8559, 0.7761, 0.1928], ["O", 0.785, 0.9338, 0.8835], ["Zr", 0.0061, 0.1449, 0.4877], ["Zr", 0.8456, 0.0631, 0.0399], ["O", 0.0721, 0.4276, 0.5018], ["Zr", 0.2828, 0.1939, 0.1545], ["O", 0.2854, 0.9484, 0.6304], ["O", 0.7898, 0.916, 0.6489], ["Zr", 0.8868, 0.4091, 0.4197], ["O", 0.7952, 0.4711, 0.5935], ["O", 0.237, 0.4112, 0.7211], ["O", 0.667, 0.9514, 0.3984], ["O", 0.9702, 0.7841, 0.5591], ["O", 0.6967, 0.0342, 0.1707], ["Zr", 0.4026, 0.1651, 0.8763], ["Ta", 0.606, 0.1586, 0.1083], ["O", 0.5627, 0.1497, 0.2972], ["O", 0.6076, 0.7667, 0.8099], ["Ta", 0.9154, 0.3654, 0.878], ["O", 0.1972, 0.9908, 0.9196], ["O", 0.8733, 0.0374, 0.4453], ["Zr", 0.1058, 0.6031, 0.444], ["Ta", 0.7492, 0.7766, 0.8817], ["O", 0.3363, 0.7746, 0.8382], ["Ta", 0.4236, 0.5073, 0.0601], ["Zr", 0.7446, 0.1055, 0.3397], ["Zr", 0.7967, 0.8603, 0.4803], ["O", 0.2066, 0.7521, 0.4683], ["O", 0.4292, 0.6646, 0.2691], ["O", 0.2825, 0.5404, 0.4215], ["O", 0.8565, 0.6883, 0.7968], ["Zr", 0.468, 0.986, 0.3209], ["O", 0.491, 0.6445, 0.5111], ["O", 0.3818, 0.3665, 0.1391], ["Zr", 0.2594, 0.4442, 0.2678], ["O", 0.6571, 0.1718, 0.5396], ["O", 0.5792, 0.3827, 0.5794], ["O", 0.2792, 0.5624, 0.1118], ["O", 0.4185, 0.0938, 0.4699], ["Ta", 0.8749, 0.0138, 0.7483], ["O", 0.0927, 0.604, 0.6371], ["O", 0.8881, 0.9066, 0.1029], ["O", 0.0473, 0.2753, 0.8078], ["O", 0.3362, 0.054, 0.2345], ["O", 0.0084, 0.0194, 0.6498], ["O", 0.9637, 0.6713, 0.1358], ["O", 0.1247, 0.3884, 0.1384], ["Zr", 0.28, 0.1245, 0.5749], ["O", 0.1439, 0.8229, 0.7376], ["O", 0.8014, 0.1511, 0.7351], ["O", 0.5117, 0.8821, 0.1851], ["O", 0.2666, 0.2315, 0.9659], ["O", 0.1121, 0.1516, 0.1087], ["O", 0.2736, 0.1266, 0.7566]]}, "structure_after_r2scan": {"lattice_angstrom": [[11.459, 0.174, 0.151], [0.174, 11.661, 0.12], [0.151, 0.12, 11.192]], "sites_fractional": [["O", 0.3805, 0.2874, 0.5728], ["Ta", 0.6569, 0.4202, 0.2658], ["Zr", 0.6413, 0.5653, 0.5516], ["O", 0.9702, 0.4612, 0.7476], ["Ta", 0.3716, 0.6991, 0.41], ["O", 0.7242, 0.2889, 0.3709], ["O", 0.4372, 0.9877, 0.8413], ["Ta", 0.292, 0.9348, 0.795], ["O", 0.3457, 0.5913, 0.7138], ["O", 0.1489, 0.042, 0.4639], ["Zr", 0.1175, 0.888, 0.5649], ["O", 0.2601, 0.274, 0.3211], ["O", 0.8737, 0.1457, 0.2082], ["O", 0.7486, 0.7021, 0.5629], ["O", 0.1091, 0.5598, 0.2762], ["Zr", 0.1927, 0.6647, 0.7727], ["O", 0.496, 0.279, 0.79], ["O", 0.9307, 0.2285, 0.9988], ["Zr", 0.114, 0.1439, 0.9367], ["O", 0.455, 0.1511, 0.0516], ["O", 0.953, 0.4495, 0.0115], ["Zr", 0.9706, 0.2923, 0.1719], ["O", 0.4254, 0.4754, 0.9009], ["O", 0.8926, 0.8133, 0.3383], ["O", 0.1293, 0.2285, 0.5878], ["O", 0.5659, 0.5426, 0.7205], ["O", 0.7133, 0.5147, 0.3882], ["O", 0.1346, 0.6072, 0.9249], ["O", 0.9303, 0.5835, 0.4529], ["O", 0.6987, 0.1423, 0.9766], ["Zr", 0.7323, 0.2944, 0.6504], ["Zr", 0.5241, 0.2496, 0.4625], ["Zr", 0.4708, 0.6548, 0.8234], ["O", 0.66, 0.3116, 0.1333], ["O", 0.4713, 0.6639, 0.0046], ["O", 0.5741, 0.523, 0.149], ["O", 0.7126, 0.7503, 0.0145], ["Zr", 0.9029, 0.6182, 0.6393], ["O", 0.8571, 0.4154, 0.2403], ["Zr", 0.4291, 0.4132, 0.6993], ["O", 0.8921, 0.2796, 0.5623], ["O", 0.4123, 0.8523, 0.4192], ["O", 0.5148, 0.3898, 0.3407], ["O", 0.7025, 0.7165, 0.2464], ["O", 0.7686, 0.3568, 0.825], ["Zr", 0.5637, 0.7324, 0.1445], ["Ta", 0.0996, 0.3741, 0.6609], ["O", 0.9698, 0.0402, 0.8972], ["O", 0.9949, 0.2711, 0.3545], ["Zr", 0.0831, 0.5498, 0.0866], ["Ta", 0.8482, 0.7703, 0.189], ["O", 0.7821, 0.9446, 0.896], ["Zr", 0.0057, 0.1484, 0.4844], ["Zr", 0.8438, 0.0603, 0.046], ["O", 0.0751, 0.4328, 0.5024], ["Zr", 0.2851, 0.1937, 0.161], ["O", 0.2834, 0.9521, 0.6222], ["O", 0.7936, 0.899, 0.6787], ["Zr", 0.8864, 0.4151, 0.4246], ["O", 0.7954, 0.4725, 0.6008], ["O", 0.2399, 0.4052, 0.7183], ["O", 0.6708, 0.9519, 0.4059], ["O", 0.9732, 0.7872, 0.5546], ["O", 0.6999, 0.0385, 0.1742], ["Zr", 0.408, 0.1582, 0.8717], ["Ta", 0.6051, 0.1657, 0.1113], ["O", 0.5645, 0.1519, 0.2955], ["O", 0.5953, 0.7721, 0.7912], ["Ta", 0.9164, 0.3604, 0.8815], ["O", 0.1973, 0.9888, 0.9205], ["O", 0.876, 0.0371, 0.4502], ["Zr", 0.1041, 0.6121, 0.4456], ["Ta", 0.7392, 0.7951, 0.8548], ["O", 0.3339, 0.7763, 0.8293], ["Ta", 0.4252, 0.503, 0.0626], ["Zr", 0.7462, 0.1069, 0.3447], ["Zr", 0.8019, 0.8613, 0.4919], ["O", 0.2058, 0.7571, 0.4619], ["O", 0.4238, 0.6746, 0.2566], ["O", 0.2802, 0.5472, 0.4192], ["O", 0.8521, 0.6891, 0.7975], ["Zr", 0.4783, 0.9829, 0.3253], ["O", 0.4891, 0.6385, 0.5034], ["O", 0.3824, 0.3628, 0.1429], ["Zr", 0.2549, 0.4374, 0.2763], ["O", 0.6561, 0.1728, 0.5499], ["O", 0.5809, 0.3861, 0.578], ["O", 0.2759, 0.5549, 0.117], ["O", 0.4305, 0.0949, 0.4719], ["Ta", 0.8777, 0.0157, 0.7572], ["O", 0.0901, 0.6092, 0.6406], ["O", 0.8874, 0.9033, 0.1067], ["O", 0.049, 0.271, 0.8085], ["O", 0.3434, 0.0551, 0.2402], ["O", 0.0056, 0.021, 0.6453], ["O", 0.9544, 0.6628, 0.1305], ["O", 0.1262, 0.382, 0.1533], ["Zr", 0.284, 0.1273, 0.5645], ["O", 0.1407, 0.8309, 0.7359], ["O", 0.7997, 0.1495, 0.7381], ["O", 0.5191, 0.8871, 0.18], ["O", 0.2672, 0.224, 0.964], ["O", 0.114, 0.1537, 0.1172], ["O", 0.2795, 0.1245, 0.7509]]}, "run_times": ["r²SCAN and HSE06 on the channel's crystal in our DFT code (4 atoms): 11 s on 16 vCPUs (Intel Xeon).", "melt, quench and vibrations of the glass with PET-MAD, 6 runs (104 atoms): 2,234 to 3,612 s each on 4 vCPUs (AMD EPYC).", "r²SCAN relaxation of the glass in our DFT code, 6 runs (104 atoms): 154 to 640 s each on 16 vCPUs (AMD EPYC, Intel Xeon).", "levels of the glass in our DFT code, once with HSE06 and twice with dielectric-dependent PBE0, 6 runs (104 atoms): 223 to 588 s each on 16 vCPUs (AMD EPYC, Intel Xeon).", "melt and quench of the insulator on the channel with PET-MAD, 10 runs (281 atoms): 701 to 3,771 s each on 16 vCPUs (AMD EPYC, Intel Xeon).", "r²SCAN relaxation of the stack in our DFT code, 10 runs (371 atoms): 381 to 808 s each on 16 vCPUs (Intel Xeon)."]}